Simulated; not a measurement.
{"material": "amorphous AlN on monolayer WSe₂", "family": "amorphous insulators on monolayer channels", "design": {"channel": "WSe2", "host": "Al", "guest": null, "share": 0.4, "nitrogen": 1}, "what": "one periodic stack of amorphous AlN and monolayer WSe₂, with two interfaces", "formula": "Al85W12H8N87OSe24", "method": "A stack is periodic, with one perfect trigonal prismatic sheet of 12 formula units between the two faces of a film of the insulator. The film was melted and quenched alone by the learned potential PET-MAD, with every mass set to 25 u, and four hydrogens on each face, which extra anions balance (two H₂O in an oxide). Restraints kept it within 21 Å, the anions apart, and each hydrogen on an anion near its face. That potential, with D3's dispersion, laid the sheet on the film and set the stack's height. Then r²SCAN+rVV10 relaxed its atoms for up to about eight steps at Γ, and r²SCAN at one other k-point lined up the sheet and the film's middle by the potentials at their atoms. The insulator's edges are medians over 6 cells of the glass alone, which PET-MAD quenched and r²SCAN relaxed. They are from PBE0 with 1/ε∞ of exact exchange, in one snapshot of PET-MAD's zero-point and 300 K vibrations. The sheet is cut from the 2H crystal, as r²SCAN+rVV10 relaxes that. Its edges are the free sheet's in HSE06, each moved as spin–orbit coupling moves r²SCAN's. The code is our DFT code, but for the crystal, the spin–orbit shifts and the glass's ε∞, which are VASP's.", "check_against_measurements": {"summary": "This method failed its check, against 20 barriers for holes by photoemission on MoS₂ and WS₂ of one or more layers. A change of insulator was 1.31 eV off (root mean square), where 0.5 was allowed and predicting no change gives 1.28. The values were 1.0 eV off, and the worst, one each of TiO₂ and ZnO, 2.5 eV. Three changes of channel on silica were 0.95 eV off, against 0.57. Six conduction edges by internal photoemission were from 0.4 eV too low to 1.4 eV too high. These figures are from before hydrogen was tethered to the anions in the melt. The channel's gap, which the barrier for electrons subtracts, is unchecked, as are the density, the permittivity and the bonds.", "properties": {}}, "caveats": ["The barriers rest on the dipoles of the film's faces, which the potential and the assumed amount of hydrogen set, and the standard errors leave that out. The potential feels no long-range field, and nothing keeps a film unpolarised. So a stack's barriers are for the film's middle, between faces whose own can differ by 2 eV. An insulator that is grown on a sheet may meet it quite differently, and its screening of the sheet's gap isn't included.", "A stack has a gap if r²SCAN gives it over 0.3 eV at its one k-point. The others are averaged in, and the mean is unsound if they are the majority.", "By our own rule, a cell is partly crystallised if its cations' strongest Bragg peak is over half a perfect crystal's. Glassy ones have 0.15 to 0.4 of it, and some lie between.", "The hybrid's gaps of these glasses can miss those of real films by about 2 eV either way. Silica's is 9.9 eV against a measured 8.9 (Afanas'ev and Stesmans, 2000).", "The quick quench leaves defects in some films, such as molecules of water, or silicon with under four anions."], "this_stack": {"electron_barrier_ev": 0.585, "hole_barrier_ev": 1.29, "r2scan_gap_at_one_k_point_ev": 0.701}, "mean_of_all_stacks": {"electron_barrier_ev": 0.89, "hole_barrier_ev": 0.985, "percent_with_a_gap": 100.0}, "partly_crystallised": false, "strongest_bragg_peak_of_the_cations": 0.183, "closest_pair_across_without_hydrogen": {"atoms": "Se–Al", "angstrom": 2.54}, "hydrogens_on_no_anion": 0, "oxygens_with_two_or_more_hydrogens": 0, "quench_ps": 14.7, "structure_from_learned_potential": {"lattice_angstrom": [[11.424, 0.0, 0.0], [-5.712, 9.894, 0.0], [0.0, 0.0, 27.812]], "sites_fractional": [["W", 0.1402, 0.646, 0.0476], ["Se", 0.806, 0.3139, 0.9877], ["Se", 0.8069, 0.3119, 0.1077], ["W", 0.303, 0.977, 0.0466], ["Se", 0.9742, 0.6453, 0.9885], ["Se", 0.9732, 0.6466, 0.1079], ["W", 0.1379, 0.1452, 0.0463], ["Se", 0.8083, 0.8118, 0.9872], ["Se", 0.806, 0.8135, 0.1069], ["W", 0.3062, 0.4809, 0.0471], ["Se", 0.9729, 0.147, 0.9866], ["Se", 0.972, 0.1455, 0.1062], ["W", 0.4732, 0.8131, 0.0468], ["Se", 0.1401, 0.4803, 0.9872], ["Se", 0.1397, 0.4793, 0.1073], ["W", 0.4688, 0.3114, 0.048], ["Se", 0.1386, 0.9783, 0.9869], ["Se", 0.1384, 0.9799, 0.1069], ["W", 0.6392, 0.647, 0.0473], ["Se", 0.3058, 0.314, 0.9876], ["Se", 0.3013, 0.3123, 0.1063], ["W", 0.806, 0.9795, 0.0463], ["Se", 0.4735, 0.6467, 0.9868], ["Se", 0.4735, 0.6471, 0.1069], ["W", 0.6406, 0.1462, 0.0475], ["Se", 0.3054, 0.8115, 0.9869], ["Se", 0.3069, 0.8132, 0.1068], ["W", 0.8074, 0.4789, 0.0483], ["Se", 0.4724, 0.1461, 0.9876], ["Se", 0.4681, 0.1425, 0.1058], ["W", 0.9734, 0.8125, 0.0474], ["Se", 0.6364, 0.4759, 0.9899], ["Se", 0.6391, 0.4794, 0.1068], ["W", 0.9731, 0.3135, 0.047], ["Se", 0.6393, 0.9803, 0.987], ["Se", 0.6403, 0.9788, 0.1068], ["Al", 0.2131, 0.0197, 0.3845], ["N", 0.427, 0.3852, 0.3042], ["N", 0.8564, 0.7994, 0.7265], ["N", 0.6712, 0.5452, 0.3391], ["N", 0.3609, 0.1822, 0.492], ["Al", 0.2063, 0.4058, 0.5026], ["Al", 0.7436, 0.2713, 0.2764], ["Al", 0.7751, 0.0985, 0.6591], ["N", 0.8662, 0.4509, 0.2811], ["N", 0.0539, 0.0462, 0.4784], ["N", 0.5235, 0.8873, 0.4778], ["Al", 0.0098, 0.9031, 0.5222], ["O", 0.3602, 0.6998, 0.4059], ["N", 0.9545, 0.6861, 0.327], ["Al", 0.2727, 0.7222, 0.6204], ["Al", 0.8626, 0.4603, 0.7651], ["N", 0.5018, 0.0808, 0.5345], ["Al", 0.4134, 0.2091, 0.8341], ["Al", 0.6942, 0.4979, 0.8402], ["N", 0.8863, 0.7158, 0.5392], ["N", 0.4326, 0.3652, 0.1952], ["N", 0.9523, 0.9586, 0.2867], ["Al", 0.9866, 0.3655, 0.8523], ["N", 0.2266, 0.3313, 0.6503], ["N", 0.2617, 0.8198, 0.485], ["N", 0.726, 0.2315, 0.4445], ["Al", 0.5074, 0.2512, 0.5364], ["N", 0.2373, 0.2015, 0.3942], ["N", 0.2342, 0.595, 0.6676], ["Al", 0.6048, 0.2042, 0.7348], ["N", 0.8969, 0.961, 0.5525], ["Al", 0.4752, 0.4665, 0.7561], ["N", 0.1036, 0.6927, 0.5965], ["Al", 0.7867, 0.6791, 0.776], ["N", 0.4475, 0.8708, 0.7429], ["Al", 0.5735, 0.4676, 0.6265], ["N", 0.7914, 0.5987, 0.8923], ["Al", 0.287, 0.1191, 0.7501], ["Al", 0.6755, 0.3666, 0.442], ["N", 0.611, 0.5832, 0.8033], ["Al", 0.3765, 0.2918, 0.4399], ["Al", 0.3883, 0.8619, 0.431], ["N", 0.6329, 0.4223, 0.5118], ["Al", 0.9516, 0.9883, 0.7627], ["Al", 0.4322, 0.1384, 0.6436], ["N", 0.5812, 0.6804, 0.4123], ["N", 0.425, 0.1184, 0.7094], ["N", 0.5385, 0.3686, 0.4084], ["N", 0.2992, 0.0249, 0.8079], ["Al", 0.43, 0.2041, 0.1904], ["Al", 0.9107, 0.0786, 0.5013], ["N", 0.7249, 0.1436, 0.7135], ["N", 0.6917, 0.387, 0.7327], ["Al", 0.9974, 0.8597, 0.3306], ["N", 0.2715, 0.1771, 0.8754], ["Al", 0.8994, 0.9447, 0.6174], ["N", 0.0053, 0.8611, 0.633], ["Al", 0.0406, 0.8755, 0.6982], ["Al", 0.5626, 0.7841, 0.3617], ["N", 0.5852, 0.0969, 0.7964], ["N", 0.4276, 0.9388, 0.2895], ["N", 0.3524, 0.9497, 0.6301], ["N", 0.0793, 0.6111, 0.4099], ["Al", 0.8562, 0.0298, 0.8417], ["Al", 0.146, 0.9941, 0.8493], ["N", 0.7115, 0.7891, 0.6198], ["Al", 0.392, 0.7531, 0.2768], ["N", 0.4174, 0.7089, 0.8334], ["Al", 0.3206, 0.9975, 0.5076], ["Al", 0.2187, 0.5877, 0.8424], ["Al", 0.5197, 0.0376, 0.3482], ["N", 0.0368, 0.0657, 0.823], ["N", 0.3526, 0.5246, 0.7463], ["Al", 0.0261, 0.5867, 0.3022], ["N", 0.8133, 0.1666, 0.5221], ["N", 0.4616, 0.2787, 0.6048], ["Al", 0.5659, 0.576, 0.2934], ["Al", 0.6338, 0.8137, 0.4633], ["N", 0.5774, 0.21, 0.3211], ["Al", 0.7961, 0.4741, 0.6819], ["N", 0.1816, 0.9657, 0.3201], ["N", 0.2338, 0.4411, 0.378], ["N", 0.1879, 0.2763, 0.5534], ["N", 0.8193, 0.1584, 0.2832], ["N", 0.0303, 0.8278, 0.8722], ["N", 0.2124, 0.6795, 0.3137], ["N", 0.4729, 0.5149, 0.584], ["N", 0.373, 0.446, 0.472], ["Al", 0.6406, 0.9985, 0.7566], ["N", 0.184, 0.6097, 0.7759], ["Al", 0.8152, 0.2333, 0.5792], ["Al", 0.9294, 0.6871, 0.6023], ["Al", 0.6063, 0.4281, 0.2168], ["Al", 0.1956, 0.2471, 0.8297], ["Al", 0.3461, 0.5087, 0.6802], ["N", 0.8676, 0.3275, 0.7993], ["Al", 0.3308, 0.3414, 0.5969], ["Al", 0.1489, 0.0568, 0.2735], ["N", 0.3508, 0.9618, 0.3871], ["Al", 0.962, 0.1333, 0.3051], ["N", 0.1825, 0.9815, 0.5493], ["N", 0.9545, 0.1288, 0.3757], ["Al", 0.1311, 0.6585, 0.7214], ["N", 0.9615, 0.5144, 0.7041], ["Al", 0.3259, 0.2984, 0.25], ["N", 0.6104, 0.7084, 0.5196], ["Al", 0.3688, 0.7609, 0.5178], ["Al", 0.9604, 0.9897, 0.4208], ["N", 0.1534, 0.3839, 0.831], ["Al", 0.8967, 0.3185, 0.4785], ["Al", 0.2027, 0.5927, 0.373], ["N", 0.7529, 0.8447, 0.8588], ["N", 0.0154, 0.8741, 0.3981], ["Al", 0.2678, 0.8672, 0.3251], ["N", 0.1094, 0.0588, 0.722], ["N", 0.6705, 0.1116, 0.6144], ["N", 0.3064, 0.1137, 0.2375], ["Al", 0.1698, 0.8879, 0.6036], ["N", 0.433, 0.7898, 0.583], ["Al", 0.5381, 0.7041, 0.5836], ["N", 0.6032, 0.308, 0.8549], ["Al", 0.5498, 0.3544, 0.3412], ["Al", 0.1729, 0.439, 0.7662], ["N", 0.6119, 0.9598, 0.3744], ["Al", 0.1045, 0.2701, 0.4086], ["Al", 0.7776, 0.0716, 0.3997], ["N", 0.7985, 0.9684, 0.4497], ["Al", 0.4603, 0.111, 0.268], ["Al", 0.8799, 0.2157, 0.7534], ["Al", 0.7686, 0.7816, 0.5516], ["N", 0.0571, 0.544, 0.8732], ["Al", 0.4119, 0.956, 0.7978], ["Al", 0.3903, 0.5559, 0.4181], ["Al", 0.3478, 0.9264, 0.7001], ["N", 0.3559, 0.6954, 0.2149], ["Al", 0.063, 0.5314, 0.5607], ["N", 0.8031, 0.5679, 0.435], ["Al", 0.1974, 0.1404, 0.5185], ["Al", 0.5239, 0.5176, 0.5158], ["Al", 0.9613, 0.675, 0.3964], ["N", 0.7664, 0.5663, 0.6357], ["N", 0.358, 0.2863, 0.7837], ["N", 0.815, 0.0317, 0.7752], ["N", 0.944, 0.1119, 0.6452], ["Al", 0.6586, 0.5681, 0.4021], ["N", 0.5066, 0.6995, 0.3051], ["Al", 0.8587, 0.7856, 0.8877], ["Al", 0.8216, 0.5586, 0.5019], ["N", 0.1556, 0.2246, 0.2859], ["N", 0.1682, 0.8288, 0.7117], ["N", 0.0467, 0.3136, 0.7219], ["Al", 0.0954, 0.1974, 0.6906], ["N", 0.6926, 0.5846, 0.2461], ["Al", 0.7967, 0.5679, 0.2936], ["Al", 0.1201, 0.6299, 0.4736], ["N", 0.8611, 0.5879, 0.8044], ["N", 0.9881, 0.3708, 0.6051], ["Al", 0.7154, 0.6912, 0.6733], ["Al", 0.6362, 0.082, 0.4913], ["Al", 0.3723, 0.6908, 0.7672], ["N", 0.0479, 0.2999, 0.4672], ["N", 0.9464, 0.4949, 0.5087], ["N", 0.8368, 0.178, 0.8728], ["Al", 0.9741, 0.6447, 0.8627], ["N", 0.5364, 0.534, 0.6854], ["Al", 0.2688, 0.3222, 0.3389], ["Al", 0.7134, 0.2201, 0.8366], ["Al", 0.0535, 0.4393, 0.6703], ["Al", 0.5816, 0.714, 0.8384], ["N", 0.2186, 0.5736, 0.5195], ["N", 0.5933, 0.2507, 0.2234], ["Al", 0.075, 0.2643, 0.6038], ["Al", 0.508, 0.9832, 0.588], ["H", 0.8769, 0.9008, 0.2632], ["H", 0.7477, 0.0632, 0.2728], ["H", 0.2733, 0.6829, 0.1972], ["H", 0.3794, 0.6263, 0.2027], ["H", 0.7652, 0.5594, 0.9258], ["H", 0.8215, 0.156, 0.9086], ["H", 0.275, 0.201, 0.9107], ["H", 0.5967, 0.3094, 0.8918]]}, "structure_after_r2scan": {"lattice_angstrom": [[11.424, 0.0, 0.0], [-5.712, 9.894, 0.0], [0.0, 0.0, 27.812]], "sites_fractional": [["W", 0.1268, 0.6264, 0.0498], ["Se", 0.7915, 0.293, 0.9894], ["Se", 0.7932, 0.2936, 0.1105], ["W", 0.2879, 0.9561, 0.0493], ["Se", 0.9616, 0.6258, 0.99], ["Se", 0.9591, 0.6263, 0.11], ["W", 0.1238, 0.1254, 0.0487], ["Se", 0.7945, 0.7936, 0.9887], ["Se", 0.7921, 0.7931, 0.1091], ["W", 0.2922, 0.4604, 0.0499], ["Se", 0.9583, 0.1266, 0.9888], ["Se", 0.9575, 0.1253, 0.1093], ["W", 0.4588, 0.7936, 0.0496], ["Se", 0.1259, 0.4598, 0.9895], ["Se", 0.125, 0.459, 0.1101], ["W", 0.4551, 0.2928, 0.0503], ["Se", 0.1253, 0.9593, 0.9889], ["Se", 0.1231, 0.959, 0.1098], ["W", 0.6253, 0.6264, 0.0491], ["Se", 0.2914, 0.2945, 0.9899], ["Se", 0.2876, 0.2923, 0.1097], ["W", 0.7913, 0.9596, 0.0488], ["Se", 0.4584, 0.6267, 0.9892], ["Se", 0.4601, 0.6268, 0.11], ["W", 0.6275, 0.1271, 0.0502], ["Se", 0.2917, 0.7921, 0.989], ["Se", 0.2924, 0.7926, 0.1101], ["W", 0.7928, 0.459, 0.0496], ["Se", 0.4578, 0.1256, 0.9906], ["Se", 0.4547, 0.1231, 0.1088], ["W", 0.9595, 0.7926, 0.0493], ["Se", 0.6212, 0.4554, 0.9908], ["Se", 0.6261, 0.4605, 0.1094], ["W", 0.9583, 0.293, 0.0494], ["Se", 0.6242, 0.9606, 0.9892], ["Se", 0.626, 0.9589, 0.1101], ["Al", 0.2157, 0.0251, 0.3835], ["N", 0.4306, 0.3913, 0.3029], ["N", 0.8609, 0.8022, 0.7268], ["N", 0.6755, 0.5516, 0.3382], ["N", 0.3647, 0.1873, 0.491], ["Al", 0.2089, 0.4106, 0.5017], ["Al", 0.7483, 0.2777, 0.2761], ["Al", 0.7782, 0.106, 0.6581], ["N", 0.8713, 0.4575, 0.2794], ["N", 0.0576, 0.051, 0.4776], ["N", 0.5256, 0.8909, 0.4778], ["Al", 0.0134, 0.9092, 0.5215], ["O", 0.3656, 0.706, 0.4044], ["N", 0.959, 0.6915, 0.3259], ["Al", 0.2757, 0.7269, 0.6197], ["Al", 0.867, 0.4637, 0.7653], ["N", 0.5054, 0.0862, 0.5337], ["Al", 0.4145, 0.2114, 0.8341], ["Al", 0.6962, 0.4991, 0.8402], ["N", 0.8895, 0.7215, 0.5386], ["N", 0.4341, 0.3721, 0.194], ["N", 0.9568, 0.965, 0.2857], ["Al", 0.9889, 0.3659, 0.852], ["N", 0.2288, 0.3349, 0.6497], ["N", 0.2649, 0.8246, 0.4846], ["N", 0.7293, 0.2357, 0.4438], ["Al", 0.5107, 0.2565, 0.5352], ["N", 0.2408, 0.2076, 0.3932], ["N", 0.2365, 0.5993, 0.6675], ["Al", 0.6082, 0.2085, 0.7347], ["N", 0.9007, 0.9665, 0.552], ["Al", 0.4779, 0.47, 0.7554], ["N", 0.1067, 0.6972, 0.596], ["Al", 0.79, 0.6811, 0.7761], ["N", 0.4503, 0.873, 0.7426], ["Al", 0.5758, 0.471, 0.6258], ["N", 0.7913, 0.5983, 0.8933], ["Al", 0.2903, 0.1223, 0.7494], ["Al", 0.6794, 0.3711, 0.4405], ["N", 0.6138, 0.5853, 0.8031], ["Al", 0.3799, 0.2965, 0.4386], ["Al", 0.3932, 0.8677, 0.4298], ["N", 0.636, 0.4283, 0.5115], ["Al", 0.9541, 0.9901, 0.7619], ["Al", 0.4406, 0.1427, 0.6424], ["N", 0.5841, 0.6847, 0.4121], ["N", 0.4294, 0.1213, 0.7088], ["N", 0.5423, 0.3742, 0.4075], ["N", 0.3011, 0.0283, 0.8077], ["Al", 0.4318, 0.2103, 0.1904], ["Al", 0.9158, 0.0848, 0.5004], ["N", 0.7277, 0.1467, 0.7134], ["N", 0.6962, 0.3914, 0.7328], ["Al", 0.0008, 0.8649, 0.3295], ["N", 0.2721, 0.179, 0.8751], ["Al", 0.9028, 0.9493, 0.6167], ["N", 0.0092, 0.8656, 0.6325], ["Al", 0.0449, 0.8786, 0.6975], ["Al", 0.5607, 0.7875, 0.3618], ["N", 0.5877, 0.0995, 0.7958], ["N", 0.4312, 0.9446, 0.2888], ["N", 0.3551, 0.9529, 0.6294], ["N", 0.083, 0.6157, 0.4093], ["Al", 0.8582, 0.0299, 0.8412], ["Al", 0.1469, 0.9951, 0.8496], ["N", 0.7152, 0.7947, 0.6196], ["Al", 0.3953, 0.7591, 0.2762], ["N", 0.4196, 0.7066, 0.8335], ["Al", 0.324, 0.0027, 0.5067], ["Al", 0.2212, 0.5892, 0.8422], ["Al", 0.5228, 0.0434, 0.3475], ["N", 0.0388, 0.0662, 0.822], ["N", 0.3544, 0.5266, 0.7455], ["Al", 0.03, 0.5928, 0.3009], ["N", 0.816, 0.1705, 0.5219], ["N", 0.4648, 0.283, 0.6046], ["Al", 0.5693, 0.5824, 0.2929], ["Al", 0.6372, 0.8191, 0.4626], ["N", 0.5812, 0.2161, 0.3197], ["Al", 0.8002, 0.4785, 0.6818], ["N", 0.1851, 0.9712, 0.3194], ["N", 0.2372, 0.4464, 0.3775], ["N", 0.1902, 0.2809, 0.5527], ["N", 0.8242, 0.1649, 0.282], ["N", 0.0311, 0.829, 0.8735], ["N", 0.2159, 0.6849, 0.3126], ["N", 0.4756, 0.5188, 0.5837], ["N", 0.3753, 0.4503, 0.4714], ["Al", 0.643, 0.0012, 0.7561], ["N", 0.1878, 0.6127, 0.776], ["Al", 0.8172, 0.2415, 0.5779], ["Al", 0.9328, 0.6918, 0.6013], ["Al", 0.6083, 0.4336, 0.2163], ["Al", 0.1973, 0.2485, 0.8287], ["Al", 0.3487, 0.5125, 0.6794], ["N", 0.8695, 0.3288, 0.7991], ["Al", 0.3333, 0.3448, 0.5962], ["Al", 0.1519, 0.0626, 0.2731], ["N", 0.3539, 0.9677, 0.3866], ["Al", 0.9656, 0.1382, 0.3044], ["N", 0.1864, 0.9875, 0.5488], ["N", 0.9567, 0.1329, 0.3753], ["Al", 0.1364, 0.6614, 0.721], ["N", 0.965, 0.5176, 0.7043], ["Al", 0.3271, 0.3039, 0.2493], ["N", 0.6134, 0.7133, 0.5195], ["Al", 0.3723, 0.7658, 0.5172], ["Al", 0.9626, 0.9941, 0.42], ["N", 0.1558, 0.3855, 0.8303], ["Al", 0.8994, 0.323, 0.4776], ["Al", 0.2067, 0.5983, 0.3719], ["N", 0.7553, 0.8454, 0.859], ["N", 0.0176, 0.8787, 0.3971], ["Al", 0.2715, 0.873, 0.3245], ["N", 0.1126, 0.0623, 0.7213], ["N", 0.6717, 0.1235, 0.6146], ["N", 0.3095, 0.1206, 0.2373], ["Al", 0.1732, 0.8922, 0.6023], ["N", 0.4371, 0.7949, 0.5828], ["Al", 0.5415, 0.7082, 0.5831], ["N", 0.6049, 0.3086, 0.8552], ["Al", 0.5533, 0.3605, 0.3401], ["Al", 0.1756, 0.4415, 0.7657], ["N", 0.6127, 0.9643, 0.3746], ["Al", 0.1073, 0.2744, 0.4077], ["Al", 0.78, 0.0761, 0.3988], ["N", 0.8014, 0.9741, 0.4493], ["Al", 0.4638, 0.1162, 0.2672], ["Al", 0.8831, 0.218, 0.7532], ["Al", 0.7724, 0.7877, 0.5507], ["N", 0.059, 0.5445, 0.8728], ["Al", 0.4132, 0.9614, 0.7957], ["Al", 0.3939, 0.5601, 0.4173], ["Al", 0.3515, 0.9294, 0.6988], ["N", 0.3557, 0.6985, 0.2135], ["Al", 0.066, 0.5361, 0.5601], ["N", 0.8067, 0.5722, 0.4344], ["Al", 0.2014, 0.1461, 0.5172], ["Al", 0.5272, 0.522, 0.5148], ["Al", 0.9648, 0.6801, 0.3954], ["N", 0.7699, 0.5704, 0.6358], ["N", 0.3607, 0.2892, 0.7833], ["N", 0.8168, 0.0328, 0.7747], ["N", 0.9457, 0.1162, 0.6448], ["Al", 0.6623, 0.5732, 0.4012], ["N", 0.5103, 0.706, 0.3045], ["Al", 0.8588, 0.7855, 0.8891], ["Al", 0.8243, 0.5635, 0.5011], ["N", 0.1586, 0.2307, 0.2852], ["N", 0.1727, 0.8324, 0.7122], ["N", 0.0493, 0.3166, 0.7217], ["Al", 0.0982, 0.2011, 0.6899], ["N", 0.696, 0.5908, 0.245], ["Al", 0.8005, 0.5736, 0.2927], ["Al", 0.1234, 0.636, 0.4729], ["N", 0.864, 0.5899, 0.8051], ["N", 0.9899, 0.3754, 0.6048], ["Al", 0.7185, 0.6947, 0.6723], ["Al", 0.6393, 0.0862, 0.49], ["Al", 0.3756, 0.6927, 0.7673], ["N", 0.0499, 0.3028, 0.4669], ["N", 0.9482, 0.4985, 0.5088], ["N", 0.8391, 0.1788, 0.8722], ["Al", 0.9754, 0.6455, 0.8636], ["N", 0.5394, 0.5389, 0.685], ["Al", 0.2726, 0.328, 0.338], ["Al", 0.715, 0.221, 0.8366], ["Al", 0.0565, 0.4429, 0.6697], ["Al", 0.5841, 0.7146, 0.8388], ["N", 0.2213, 0.5785, 0.5195], ["N", 0.5952, 0.2568, 0.2221], ["Al", 0.0763, 0.2678, 0.6028], ["Al", 0.5119, 0.9883, 0.5866], ["H", 0.8796, 0.907, 0.2629], ["H", 0.7489, 0.0678, 0.2751], ["H", 0.2578, 0.6583, 0.2032], ["H", 0.3823, 0.6283, 0.2054], ["H", 0.7616, 0.5569, 0.9264], ["H", 0.8246, 0.1573, 0.9081], ["H", 0.2759, 0.2049, 0.9102], ["H", 0.6005, 0.312, 0.8921]]}, "definitions": "The barrier for holes is the channel's valence edge less the insulator's, and that for electrons is the insulator's conduction edge less the channel's. By our own rule, the glass's valence edge passes over one filled level for every 20 anions, which in oxides usually puts it 0.2 to 0.7 eV under the highest, and with nitrogen can put it further. Its conduction edge passes over up to as many empty levels that are spread over fewer than ten atoms.", "run_times": ["r²SCAN and HSE06 on the channel in our DFT code, 2 runs (3 to 12 atoms): 24 to 45 s each on 16 vCPUs (AMD EPYC, Intel Xeon).", "melt, quench and vibrations of the glass with PET-MAD, 6 runs (142 atoms): 3,089 to 3,964 s each on 4 vCPUs (AMD EPYC).", "r²SCAN relaxation of the glass in our DFT code, 6 runs (142 atoms): 77 to 174 s each on 16 vCPUs (AMD EPYC, Intel Xeon).", "levels of the glass in our DFT code, once with HSE06 and twice with dielectric-dependent PBE0, 6 runs (142 atoms): 147 to 551 s each on 16 vCPUs (AMD EPYC, Intel Xeon).", "melt and quench of the film with PET-MAD, 16 runs (181 atoms): 1,094 to 1,761 s each on 4 vCPUs (Intel Xeon).", "relaxation of the sheet on the film with PET-MAD and D3, 16 runs (217 atoms): 174 to 1,073 s each on 4 vCPUs (AMD EPYC, Intel Xeon).", "r²SCAN+rVV10 relaxation of the stack in our DFT code, 16 runs (217 atoms): 68 to 181 s each on 16 vCPUs (AMD EPYC, Intel Xeon)."]}